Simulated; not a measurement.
{"formula": "Mg3Bi2", "space_group": "P-3m1", "property": "lattice thermal conductivity", "of": {"temperature_K": 300}, "method": {"name": "the phonons' Boltzmann equation with three-phonon, four-phonon and isotope scattering, and wave-like tunnelling between branches, on forces from r²SCAN+rVV10", "program": "The DFT code, phono3py 4.13 and FourPhonon 1.3, with our own scripts for the force constants", "known_error": "In our tests near 300 K, some in PBEsol, crystals that were too anharmonic for this method or had imaginary modes came out at 0.3 to 4 times the measured value."}, "notes": ["An element's sites are numbered in the order in which the structure lists them.", "Wavevectors q are in the reciprocal axes of the conventional cell.", "The vibrations are calculated without spin–orbit coupling, which can shift them with such heavy atoms.", "The remaining notes are on the crystal's structure and ground state.", "Without spin–orbit coupling, the gap in r²SCAN+rVV10 of a compound of Pb, Bi or Po can be far wider than the real one, as it is in PbTe and Bi₂Te₃.", "With spin–orbit coupling a gap in r²SCAN+rVV10 is usually too narrow, so it needn't be nearer the real one than the gap without."], "caution": "Some of these results are doubtful; see the notes after them.", "structure": {"cell": {"a": 4.647, "c": 7.373}, "sites": [["Mg", "1a", 0, 0, 0], ["Mg", "2d", "1/3", "2/3", 0.3711], ["Bi", "2d", "1/3", "2/3", 0.7773]], "relaxed_in": "r²SCAN+rVV10", "starting_structure": "a calculated one from the Materials Project"}, "values": {"conductivity_W_per_m_K": null}, "ground_state": {"method": "r²SCAN+rVV10", "program": "dft", "energy_above_hull_meV_per_atom": 0, "magnetic_order": "none"}, "notes_on_the_results": {"notes": ["The conductivity isn't settled, since at 300 K the calculated widths of its phonons are on average 8.2% of their frequencies, and we trust this perturbation theory only up to 8%. The fitted force constants give no imaginary phonon.", "The solution itself came to 1.39 W/(m K), as a mean over directions. That and the figures below may be far off, and count as no values. In our tests, crystals that were too anharmonic mostly came out at 0.4 to 0.9 times their measured conductivities, but CuI at 4 times. The force constants were fitted to the forces in 114 randomly displaced supercells, with Born charges found by perturbation theory with r²SCAN.", "By direction, the solution came to 1.31 W/(m K) in the plane of a and b, and 1.56 along c.", "The heat capacity is 1.44 MJ/(m³ K). In displacements as large as classical thermal motion's, the cubic forces are 25% of the harmonic ones. The strongest bonds set that figure, which says little of a loosely held atom. Over all the modes, most of which carry little heat, the phonons' widths are on average 8.2% of their frequencies. Four-phonon collisions make 18% of the scattering of those that carry the heat.", "Half of the heat is carried by phonons below 36 cm⁻¹, and nine tenths below 79, in a spectrum that reaches 280. Half is carried by free paths of over 12 nm, in modes that hold 1.8% of the heat capacity. Half is carried by phonons that are faster than 1.7 km/s, and half by those that live longer than 6.8 ps. These medians follow whichever modes still carry the heat, so more scattering can raise them.", "By frequency, in steps of 25 cm⁻¹ from zero, the shares of the heat are 32, 39, 18, 3, 0, 1, 0, 2 and 2%, with 4% above 225. By branch, counted from the lowest at each wavevector, the first 6 carry 23, 22, 30, 8, 6 and 2%, and the other 9 together 9%.", "These are the 8 modes with the largest shares of the heat on this mesh of 2,475 wavevectors, each with its number of equivalent wavevectors, its frequency, speed and lifetime, and their joint share: branch 3 at q = (0, 0, 1/11), ×2, 15 cm⁻¹, 3.6 km/s, 270 ps, 9.7%; branch 2 at q = (1/15, 0, 1/11), ×6, 14 cm⁻¹, 1.9 km/s, 120 ps, 4.1%; branch 3 at q = (1/15, 0, 0), ×6, 19 cm⁻¹, 3.3 km/s, 28 ps, 3.5%; branch 1 at q = (1/15, 0, 1/11), ×6, 13 cm⁻¹, 1.7 km/s, 110 ps, 3.0%; branch 3 at q = (0, 1/15, 1/11), ×6, 23 cm⁻¹, 3.2 km/s, 22 ps, 2.1%; branch 2 at q = (0, 1/15, 2/11), ×6, 20 cm⁻¹, 1.9 km/s, 59 ps, 1.6%; branch 3 at q = (0, 0, 2/11), ×2, 29 cm⁻¹, 3.4 km/s, 48 ps, 1.3%; branch 1 at q = (1/15, 0, 0), ×6, 9 cm⁻¹, 1.6 km/s, 42 ps, 1.2%. The modes nearest Γ also stand for the longer waves that the mesh misses, so their shares, and those of the lowest frequencies, depend on the mesh. The four-phonon rates are sampled at random, so the lifetime and share of a mode that is scattered mostly that way can be far off.", "It would be 22% higher without four-phonon scattering, 1% higher with one isotope of each element, and 1% lower by relaxation times, which treat every collision as resisting the flow. Tunnelling between modes gives 8% of it, or 0.11 W/(m K), which is left out of the shares of the heat above. Our own correction for the longest sound waves, which phono3py's mesh samples poorly, gives 8% of the conductivity. In grains of 100 nm, whose walls scatter every phonon, it is 1.05 W/(m K), or 76% as much. Of the heat in those grains, tunnelling aside, half is carried below 43 cm⁻¹ and nine tenths below 184, and the lowest three branches carry 67%. With the bulk crystal's tunnelling, the conductivity within such a grain is 1.09 W/(m K) along a, 1.09 along b and 0.98 along c. Tunnelling isn't calculated again for the mean values without four-phonon scattering, with one isotope of each element and in grains, but is held at 0.11 W/(m K).", "By the fitted force constants, the lowest optical mode at Γ is 58 cm⁻¹, moving the atoms mostly perpendicular to c, with 96% of its kinetic energy on Bi; and the lowest mode of the waves that double the cell, at L, is 20 cm⁻¹, moving the atoms mostly perpendicular to c, with 85% of its kinetic energy on Bi and 15% on Mg (11% on Mg2). Under 40 cm⁻¹ the fit can be off by tens of cm⁻¹, and can hide a weak instability.", "At 300 K its phonons are strongly damped. Heat then also shifts their frequencies, which is left out, and can change the value by a third or more.", "A separate calculation of its harmonic spectrum, by frozen waves, found no imaginary mode at its own wavevectors."]}, "run_times": {"this_property": ["Drawing of randomly displaced supercells: 1 s on 4 vCPUs (Intel Xeon).", "r²SCAN+rVV10 single point, 118 runs: from 7 s (20 atoms, 3×3×3 k-mesh) to 49 s (30 atoms, 4×4×4 k-mesh) on 16 vCPUs (AMD EPYC), summing to 34 min.", "r²SCAN DFPT permittivity and Born charges with their ground state (5 atoms, 320 k-points, further k-points of its own for the field's response): 42 s on 16 vCPUs (AMD EPYC).", "phono3py and FourPhonon, phonon Boltzmann transport with three-phonon scattering and randomly sampled four-phonon processes, after a fit of force constants to given forces (5 atoms, 2,475 three-phonon q-points): 3.4 min on 16 vCPUs (AMD EPYC).", "Together these used 10 vCPU-hours."]}}